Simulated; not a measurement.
{"formula": "Sr4SnRuO8", "space_group": "P4/mmm", "property": "band gap", "method": {"name": "HSE06, without phonons or spin–orbit coupling", "program": "dft", "known_error": "In our tests HSE06 and r²SCAN disagreed on which magnets are half-metals, as on Co₂MnSi and Co₂FeSi, and we have no test of one spin's gap against measurement."}, "notes": ["HSE06 exaggerates a metal's splitting of the spins, and can make a half-metal of one that really has no such gap, or no moments.", "The calculation keeps the crystal's symmetry, so it could miss a gap that needs orbitals or charges to order, or atoms to pair.", "Spin–orbit coupling, which is left out, can open a gap in a partly filled 4d or 5d shell.", "The remaining notes are on the crystal's structure and ground state.", "Without a U, r²SCAN can turn an insulating oxide or halide with moments into a metal.", "The magnetic orders were compared without spin–orbit coupling, which is strong on Ru, and can change which is lowest.", "r²SCAN can give a metal moments that are too large, or that the real one lacks, and can choose the wrong order."], "caution": "Some of these results are doubtful; see the notes after them.", "structure": {"cell": {"a": 3.975, "c": 12.648}, "sites": [["Sr", "2g", 0, 0, 0.3572], ["Sr", "2h", 0.5, 0.5, 0.1493], ["Sn", "1a", 0, 0, 0], ["Ru", "1d", 0.5, 0.5, 0.5], ["O", "2e", 0, 0.5, 0.5], ["O", "2f", 0, 0.5, 0], ["O", "2g", 0, 0, 0.1649], ["O", "2h", 0.5, 0.5, 0.3399]], "relaxed_in": "r²SCAN", "starting_structure": "a calculated one, made by putting other elements into a structure from the Materials Project or the Crystallography Open Database and relaxing it with the learned potential PET-OMat"}, "values": {"band_gap_eV": 0.0, "gap_of_one_spin_eV": 1.21}, "ground_state": {"method": "r²SCAN", "program": "dft", "energy_above_hull_meV_per_atom": 15, "band_gap_eV": 0.0, "band_gap_with_spin_orbit_eV": 0.0, "magnetic_order": "ferromagnetic", "kind_of_order_is_decided_in_this_method": false}, "notes_on_the_results": {"notes": ["It is a half-metal in HSE06: the majority spin has a gap of 1.21 eV, with the Fermi level about 0.9 eV above the gap's lower edge.", "HSE06's state is the lower of two that were found with the d or f orbitals filled differently, by 5 meV per atom.", "In r²SCAN it isn't a half-metal.", "The remaining notes are on the crystal's structure and ground state.", "The magnetic order is undecided, since the lowest states are too close to rank with confidence."]}, "run_times": {"this_property": ["HSE06 single point with band energies (14 atoms, 147 k-points, bands at 4 k-points, spin-polarised): 5.1 min on 16 vCPUs (AMD EPYC).", "PBEsol+U single point, 3 runs (14 atoms, 16 k-points, spin-polarised): 9 s each on 4 vCPUs (AMD EPYC), summing to 27 s.", "PBEsol+U search for the lowest filling of the orbitals (14 atoms, 16 k-points, spin-polarised, light settings): 1.9 min on 4 vCPUs (AMD EPYC).", "PBEsol+U single point, 3 runs (14 atoms, 16 k-points, spin-polarised): 8 to 15 s each on 4 vCPUs (AMD EPYC), summing to 34 s.", "HSE06 single point with band energies (14 atoms, 147 k-points, bands at 4 k-points, spin-polarised): 2.1 min on 32 vCPUs (AMD EPYC).", "Together these used 2.7 vCPU-hours."]}}